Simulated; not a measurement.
{"formula": "Sr2Ca2Sb2S", "space_group": "I4/mmm", "property": "effective masses", "method": {"name": "r²SCAN+rVV10 without spin–orbit coupling or phonons, as the bare bands' conductivity masses, averaged over each edge's carriers at 300 K", "program": "The DFT code and BoltzTraP2 26.3.1", "known_error": "In our tests against HSE06 with spin–orbit coupling, r²SCAN's mean masses were 8% off for the electrons of 12 semiconductors and 13% off for the holes of nine, which were mostly too light."}, "notes": ["A carrier's mass is the harmonic mean over directions.", "The distance to the next band is the least at one k-point, among the states within 0.1 eV of the edge.", "Spin–orbit coupling on its heavy atoms can change the masses markedly.", "Coordinates of k are in the reciprocal axes of the conventional cell.", "The remaining notes are on the crystal's structure and ground state.", "Without spin–orbit coupling, a narrow gap in r²SCAN+rVV10 of a compound of Sb, Te, Hg or Tl can be too wide as well as too narrow.", "With spin–orbit coupling a gap in r²SCAN+rVV10 is usually too narrow, so it needn't be nearer the real one than the gap without."], "values": {"electron_mass_mₑ": 0.31, "electron_masses_by_direction_mₑ": {"in the ab plane": 0.23, "along c": 1.0}, "electron_density_of_states_mass_mₑ": 0.36, "effective_density_of_conduction_states_at_300_K_per_cm3": 5.4e+18, "conduction_bottom_at": "zone-boundary point k = (0, 0, 1)", "distance_to_the_next_conduction_band_eV": 0.27, "hole_mass_mₑ": 0.51, "hole_masses_by_direction_mₑ": {"in the ab plane": 1.3, "along c": 0.23}, "hole_density_of_states_mass_mₑ": 0.86, "effective_density_of_valence_states_at_300_K_per_cm3": 2e+19, "valence_top_at": "Γ", "distance_to_the_next_valence_band_eV": 0.08}, "structure": {"cell": {"a": 5.161, "c": 17.11}, "sites": [["Sr", "4e", 0, 0, 0.1751], ["Ca", "4c", 0, 0.5, 0], ["Sb", "4e", 0, 0, 0.3691], ["S", "2a", 0, 0, 0]], "relaxed_in": "r²SCAN+rVV10", "starting_structure": "a calculated one from the Alexandria database"}, "ground_state": {"method": "r²SCAN+rVV10", "program": "dft", "energy_above_hull_meV_per_atom": 22, "magnetic_order": "none"}, "run_times": {"this_property": ["r²SCAN+rVV10 single point with band energies, 2 runs (7 atoms, 75 k-points): 13 s (bands at 30 k-points) and 14 s (bands at 66 k-points) on 4 vCPUs (AMD EPYC).", "r²SCAN+rVV10 single point with band energies, 4 runs (7 atoms, 75 k-points): from 8 s (bands at 167 k-points) to 14 s (bands at 320 k-points) on 16 vCPUs, summing to 44 s.", "BoltzTraP2, band interpolation and Boltzmann transport (7 atoms, 5 bands, 357 irreducible k-points): 13 s on 4 vCPUs (AMD EPYC).", "Together these used 14 vCPU-minutes."]}}